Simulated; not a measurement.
{"formula": "SrBiO3", "space_group": "P2_1/c", "property": "Seebeck coefficient against doping and temperature", "of": {"carriers": "holes"}, "method": {"name": "Boltzmann equation at a constant relaxation time, on r²SCAN's bands with spin–orbit coupling", "program": "The DFT code and BoltzTraP2 26.3.1", "known_error": "In our tests on 18 doped crystals with gaps under 1 eV in r²SCAN, it missed 76 measured coefficients by 24 μV/K in the median, and nine in ten by under 100."}, "notes": ["BoltzTraP2 interpolated the bands from 521 k-points that symmetry leaves distinct, and misses further points near the edges by about 2 meV.", "Each mass is that of one parabolic band with as many holes and the same conductivity or Seebeck coefficient. Those are of the holes alone, and count the undoped crystal's own among them.", "The values without an axis are for grains of all orientations side by side. In so low a symmetry the axes are the conductivity's principal ones, which are found anew at each doping and temperature.", "While one sign of carrier conducts, the coefficient depends on how the relaxation time changes with energy, and not on its length. The second set of values has scattering in proportion to the density of states, which in doped crystals missed measurements by more, nearly always falling short, and sometimes had the wrong sign.", "The highest power factor is sought among the dopings of 10¹⁷ to 10²¹ per cm³ that give the coefficient the carriers' own sign, and leave the Fermi level within 0.5 eV of the gap.", "Doping only moves the Fermi level in the static crystal's bands, which is crude at 10²¹ per cm³. Phonon drag and polarons are left out, and whether the crystal can be so doped or so heated isn't calculated.", "The remaining notes are on the crystal's structure and ground state.", "With spin–orbit coupling a gap in r²SCAN is usually too narrow, so it needn't be nearer the real one than the gap without."], "caution": "Some of these results are doubtful; see the notes after them.", "values": {"net_doping_per_cm3": [1e+18, 1e+19, 1e+20, 1e+21], "seebeck_coefficient_microvolt_per_K": {"300 K": [644, 446, 249, 81], "600 K": [538, 514, 318, 128], "900 K": [-80, 326, 347, 153]}, "seebeck_coefficient_with_scattering_by_density_of_states_microvolt_per_K": {"300 K": [620, 422, 225, 60], "600 K": [-239, 460, 295, 114], "900 K": [-333, -206, 302, 143]}, "seebeck_coefficient_by_axis_microvolt_per_K": {"best conducting": {"300 K": [639, 441, 243, 70], "600 K": [594, 504, 308, 118], "900 K": [-131, 385, 340, 146]}, "second": {"300 K": [636, 438, 240, 66], "600 K": [510, 498, 303, 112], "900 K": [37, 284, 331, 137]}, "third": {"300 K": [803, 604, 401, 160], "600 K": [409, 611, 415, 185], "900 K": [-182, 258, 406, 195]}}, "conductivity_over_relaxation_time_1e18_per_ohm_m_s": {"300 K": [0.029, 0.29, 2.9, 27], "600 K": [0.033, 0.27, 2.7, 25], "900 K": [0.28, 0.35, 2.5, 23]}, "conductivity_over_relaxation_time_by_axis_1e18_per_ohm_m_s": {"best conducting": {"300 K": [0.048, 0.48, 4.7, 40], "600 K": [0.048, 0.42, 4.1, 37], "900 K": [0.33, 0.47, 3.7, 33]}, "second": {"300 K": [0.036, 0.36, 3.6, 29], "600 K": [0.037, 0.31, 3.0, 26], "900 K": [0.32, 0.38, 2.6, 23]}, "third": {"300 K": [0.0031, 0.032, 0.36, 11], "600 K": [0.013, 0.088, 0.92, 14], "900 K": [0.2, 0.19, 1.2, 14]}}, "undoped_seebeck_coefficient_microvolt_per_K": {"600 K": -179, "900 K": -136}, "undoped_seebeck_coefficient_with_scattering_by_density_of_states_microvolt_per_K": {"600 K": -499, "900 K": -332}, "undoped_seebeck_coefficient_by_axis_microvolt_per_K": {"best conducting": {"600 K": -235, "900 K": -182}, "second": {"600 K": -8, "900 K": -27}, "third": {"600 K": -359, "900 K": -227}}, "undoped_conductivity_over_relaxation_time_1e18_per_ohm_m_s": {"600 K": 0.023, "900 K": 0.3}, "undoped_conductivity_over_relaxation_time_by_axis_1e18_per_ohm_m_s": {"best conducting": {"600 K": 0.028, "900 K": 0.35}, "second": {"600 K": 0.025, "900 K": 0.32}, "third": {"600 K": 0.015, "900 K": 0.21}}, "undoped_carriers_of_each_sign_per_cm3": {"600 K": 2.5e+17, "900 K": 3.6e+18}, "fermi_level_below_the_valence_band_top_eV": {"300 K": [-0.14, -0.08, -0.01, 0.1], "600 K": [-0.32, -0.2, -0.08, 0.09], "900 K": [-0.41, -0.33, -0.16, 0.06]}, "conductivity_mass_in_electron_masses": {"300 K": [0.97, 0.97, 0.98, 1.0], "600 K": [1.0, 1.0, 1.0, 1.1], "900 K": [1.1, 1.1, 1.1, 1.2]}, "seebeck_mass_in_electron_masses": {"300 K": [3.2, 3.2, 3.1, 2.8], "600 K": [2.8, 2.8, 2.7, 2.4], "900 K": [2.4, 2.4, 2.4, 2.1]}, "highest_power_factor_over_relaxation_time_1e10_W_per_m_K2_s": {"300 K": 22, "600 K": 44, "900 K": 56}, "doping_at_that_power_factor_per_cm3": {"300 K": 3e+20, "600 K": 6e+20, "900 K": 7e+20}, "seebeck_coefficient_at_that_power_factor_microvolt_per_K": {"300 K": 158, "600 K": 167, "900 K": 182}, "gap_of_these_bands_eV": 0.62}, "structure": {"cell": {"a": 5.948, "b": 6.128, "c": 10.362, "beta": 124.94}, "sites": [["Sr", "4e", 0.2365, 0.0502, 0.7507], ["Bi", "2a", 0, 0, 0], ["Bi", "2d", 0.5, 0, 0.5], ["O", "4e", 0.1298, 0.2154, 0.4413], ["O", "4e", 0.2344, 0.6932, 0.4476], ["O", "4e", 0.3419, 0.0417, 0.2376]], "relaxed_in": "r²SCAN", "starting_structure": "a measured one from the Crystallography Open Database"}, "ground_state": {"method": "r²SCAN", "program": "dft", "energy_above_hull_meV_per_atom": 0, "magnetic_order": "none"}, "notes_on_the_results": {"notes": ["The undoped crystal's own electrons and holes change the coefficient by 10 μV/K or more up to 10¹⁸ per cm³ at 600 K and up to 10¹⁹ at 900 K, and the second set's often at heavier doping and lower temperature too. Those values, of which some even have their sign reversed, hang on the gap, and on giving electrons and holes the same relaxation time. r²SCAN usually makes a gap too narrow. HSE06 gives these bands a gap of 1.06 eV.", "The bands have a gap of 0.62 eV, against a gap of 0.72 eV without spin–orbit coupling.", "Within 0.3 eV of their top, the valence bands have maxima at the zone-boundary point k = (0.5, 0.5, 0) (one valley, shared by 2 bands). Here k is in the reciprocal axes of the conventional cell. Valleys with a barrier of under 15 meV between them count as one.", "The undoped values hang on the gap, and the coefficient above all on the assumption that electrons and holes have the same relaxation time. At 300 K the gap is too wide for the sums to give them.", "The remaining notes are on the crystal's structure and ground state.", "Learned potentials relaxed some other structures of this formula and put them higher, and DFT didn't calculate them, so one may still be lower.", "At its size, the gap in r²SCAN is typically 20 to 40% too narrow, by our tests, and can be under half the real one."]}, "run_times": {"this_property": ["r²SCAN+SOC single point with band energies, 5 runs (20 atoms, 75 k-points): from 94 s (bands at 44 k-points) to 9.0 min (bands at 127 k-points) on 16 vCPUs, summing to 22 min.", "BoltzTraP2, band interpolation and Boltzmann transport (20 atoms, 4 bands, 521 irreducible k-points): 5 s on 4 vCPUs (AMD EPYC).", "BoltzTraP2, band interpolation and search for valleys (20 atoms, 4 bands, 521 irreducible k-points): 5 s on 4 vCPUs (AMD EPYC).", "Together these used 5.8 vCPU-hours."]}}